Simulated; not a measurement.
{"formula": "Cs2MoS4", "space_group": "Pnma", "property": "band gap under pressure", "method": {"name": "r²SCAN+rVV10, from cells of slightly less and more volume with the shape and atoms relaxed, at 0 K", "program": "dft", "known_error": "In our tests of r²SCAN on nine mostly stiff crystals without moments, the gap's dE/d ln V was on average 1.0 eV from the measured one and its dE/dP 7 meV per GPa, though a soft crystal's error per GPa can be many times that."}, "notes": ["The remaining notes are on the crystal's structure and ground state.", "The gap in r²SCAN+rVV10 is typically 20 to 30% too narrow, by our tests."], "caution": "Some of these results are doubtful; see the notes after them.", "structure": {"cell": {"a": 10.013, "b": 7.2, "c": 12.705}, "sites": [["Cs", "4c", 0.0377, 0.25, 0.168], ["Cs", "4c", 0.3405, 0.25, 0.8962], ["Mo", "4c", 0.2507, 0.25, 0.5786], ["S", "4c", 0.209, 0.25, 0.4097], ["S", "4c", 0.467, 0.25, 0.6073], ["S", "8d", 0.1611, 0.0034, 0.6492]], "relaxed_in": "r²SCAN+rVV10", "starting_structure": "a measured one from the Crystallography Open Database"}, "values": {"gap_slope_with_pressure_meV_per_GPa": -35.5, "gap_slope_with_log_volume_eV": 0.61, "least_direct_gap_slope_with_log_volume_eV": 0.61, "hydrostatic_bulk_modulus_GPa": 17.1}, "ground_state": {"method": "r²SCAN+rVV10", "program": "dft", "energy_above_hull_meV_per_atom": 0, "band_gap_eV": 1.97, "magnetic_order": "none"}, "notes_on_the_results": {"notes": ["With 2% less and more volume (steps of 0.02 in ln V), and the shape and atoms relaxed, the pressure changes by +0.36 and −0.32 GPa, which is a bulk modulus of 17.1 GPa. Each 1% of volume changes a by 0.35%, b by 0.28% and c by 0.36%.", "The r²SCAN+rVV10 gap changes by −13 meV when squeezed and by +12 meV when stretched, so dE/d ln V is 0.61 eV and dE/dP is −35.5 meV per GPa.", "The gap stays direct, so the least direct gap has nearly the same slope.", "A slope of under 1 eV in the volume is within the method's error, so even its sign is unsure."]}, "run_times": {"this_property": ["r²SCAN+rVV10 relaxation in a fixed cell, 8 runs (28 atoms, 54 k-points): from 17 s (1 step) to 70 s (5 steps) on 16 vCPUs (AMD EPYC), summing to 4.5 min.", "r²SCAN+rVV10 single point with band energies, 3 runs (28 atoms, 12 k-points, bands at 20 k-points): 16 to 19 s each on 16 vCPUs (AMD EPYC), summing to 52 s.", "Together these used 86 vCPU-minutes."]}}